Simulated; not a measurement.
{"formula": "CeGdS3", "space_group": "Pnma", "property": "electric field gradients and quadrupole couplings", "method": {"name": "r²SCAN", "program": "dft", "known_error": "In our tests on 74 crystals, none a known magnet or with a U, 83 quadrupole couplings lay typically 10% from the measured ones, but small ones can be far off, and in four salts with nearly degenerate d orbitals Fe's Mössbauer splittings were mostly 1.6 to 3 times too large."}, "notes": ["The gradients are for atoms at rest. Vzz is the tensor's principal value of largest size. A coupling is the size of eQVzz/h, for the isotope's tabulated quadrupole moment Q (Stone, IAEA, INDC(NDS)-0833, 2021). A site's number counts its element's sites in the structure's order.", "Spin–orbit coupling is left out, which can move the gradients at and beside Ce and Gd. In our tests it moved some heavy elements' by next to nothing, and Bi's in Bi₂Se₃ by over half.", "The gradient at Gd is less sure than the known error says: in our tests on three metals, Gd's was 0.4 to 1.6 times the measured one.", "The gradients are those of the magnetic state, whose order, uneven filling of the orbitals or slight distortion can give a site a gradient or an asymmetry that the structure's symmetry forbids. Where it makes a site's atoms differ, the largest is given. An NQR line leaves out the hyperfine field of that order, which would split it.", "The remaining notes are on the crystal's structure and ground state.", "r²SCAN leaves the 4f electron of trivalent Ce at the Fermi level, which can make an insulator a metal. A partly filled 4f shell has several states in r²SCAN, and a calculation can end in one that is up to 0.1 eV per atom above the lowest.", "Beside the open 4f shell of trivalent Ce, Eu or Yb, the gap in r²SCAN usually opens at the 4f levels, and was 4 to 8 times too narrow in our tests on five oxides.", "r²SCAN can choose the wrong magnetic order, or give one to a crystal that really has none."], "caution": "The crystal's structure or ground state is in some doubt; see the notes after the results.", "values": {"sites": {"Ce": {"Vzz_1e21_V_per_m2": null}, "Gd": {"Vzz_1e21_V_per_m2": -5.94, "asymmetry": 0.73, "isotope": "155Gd", "quadrupole_coupling_size_MHz": 182, "highest_NQR_line_MHz": 99.1}, "S1": {"Vzz_1e21_V_per_m2": -3.3, "asymmetry": 0.2, "Vzz_axis": "along b", "isotope": "33S", "quadrupole_coupling_size_MHz": 5.54, "highest_NQR_line_MHz": 2.79}, "S2": {"Vzz_1e21_V_per_m2": 2.68, "asymmetry": 0.7, "Vzz_axis": "along b", "isotope": "33S", "quadrupole_coupling_size_MHz": 4.49, "highest_NQR_line_MHz": 2.42}, "S3": {"Vzz_1e21_V_per_m2": -2.23, "asymmetry": 0.77, "Vzz_axis": "towards a neighbouring Gd", "isotope": "33S", "quadrupole_coupling_size_MHz": 3.75, "highest_NQR_line_MHz": 2.05}}}, "structure": {"cell": {"a": 7.455, "b": 4.034, "c": 15.486}, "sites": [["Ce", "4c", 0.1423, 0.25, 0.202], ["Gd", "4c", 0.2676, 0.25, 0.9564], ["S", "4c", 0.012, 0.25, 0.3945], ["S", "4c", 0.1498, 0.25, 0.7829], ["S", "4c", 0.3734, 0.25, 0.5636]], "relaxed_in": "r²SCAN", "starting_structure": "a guess, made by putting other elements into another crystal's structure, and relaxing or resizing it with learned potentials"}, "ground_state": {"method": "r²SCAN", "program": "dft", "energy_above_hull_meV_per_atom": 0, "magnetic_order": "ferrimagnetic", "kind_of_order_is_decided_in_this_method": false}, "notes_on_the_results": {"notes": ["In 10²¹ V/m², Vzz comes out as −7.77 (asymmetry 0.03) at Ce. That isn't given as a value, since the f shell may be partly filled, and this calculation can't be relied on for which of its orbitals are filled.", "By Löwdin's projections, S1's p orbital along the axis of Vzz holds 1.63 electrons, and the two across it 1.57 each on average; S2's p orbital along the axis of Vzz holds 1.53 electrons, and the two across it 1.58 each on average; S3's p orbital along the axis of Vzz holds 1.62 electrons, and the two across it 1.56 each on average. These counts move charge from anions to cations, so they compare only between sites with like neighbours, and to about 0.03 electron. In our tests an imbalance of under 0.2 electron followed the gradient poorly.", "The remaining notes are on the crystal's structure and ground state.", "Learned potentials relaxed some other structures of this formula and put them higher, and DFT didn't calculate them, so one may still be lower.", "The magnetic order is undecided, since the lowest states are too close to rank with confidence.", "A distortion to a lower symmetry shifts atoms by up to 0.02 Å, which is averaged out in the structure that is given."]}, "run_times": {"this_property": ["r²SCAN single point with electric field gradients (40 atoms, 108 k-points, spin-polarised): 2.0 h on 16 vCPUs (Intel Xeon).", "r²SCAN single point (40 atoms, 108 k-points, spin-polarised): 59 min on 32 vCPUs (Intel Xeon).", "Together these used 64 vCPU-hours."]}}